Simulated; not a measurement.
{"formula": "Cs2GeI2Cl4", "space_group": "I4/mmm", "property": "relaxed structure and formation energy", "method": {"name": "r²SCAN+rVV10", "program": "dft"}, "notes": ["A learned potential took the relaxation's first steps, and DFT finished it. No distortion of lower symmetry was looked for, except any that an order of spins or orbitals brings, so the crystal may be unstable against one.", "The values with spin–orbit coupling rest on a further run, with no atom moved. All the others leave it out.", "The hull is built from a list of measured and predicted phases of these elements, in the same method. Most of those were relaxed by a learned potential and then loosely by DFT, which in a few left the potential's cell as it was.", "The formation energy is relative to bcc Cs, diamond Ge, solid I₂ and Cl₂ molecules.", "Our list of phases has no other structure of this formula, so none was compared.", "With spin–orbit coupling a gap in r²SCAN+rVV10 is usually too narrow, so it needn't be nearer the real one than the gap without."], "caution": "Some of these results are doubtful; see the notes after them.", "structure": {"cell": {"a": 7.885, "c": 9.511}, "sites": [["Cs", "4d", 0, 0.5, 0.25], ["Ge", "2a", 0, 0, 0], ["I", "4e", 0, 0, 0.2853], ["Cl", "8h", 0.2094, 0.2094, 0]], "relaxed_in": "r²SCAN+rVV10", "before_relaxation": {"source": "a calculated one, made by putting other elements into a structure from the Materials Project or the Crystallography Open Database and relaxing it with the learned potential PET-OMat", "space_group": "I4/mmm", "cell": {"a": 8.084, "c": 10.121}, "sites": [["Cs", "4d", 0, 0.5, 0.25], ["Ge", "2a", 0, 0, 0], ["I", "4e", 0, 0, 0.2706], ["Cl", "8h", 0.2066, 0.2066, 0]]}}, "values": {"formation_energy_eV_per_atom": -1.456, "energy_above_hull_meV_per_atom": 29, "cohesive_energy_eV_per_atom": 2.99, "band_gap_eV": 0.95, "gap_is_direct": true, "least_direct_gap_eV": 0.95, "density_g_per_cm3": 4.12, "volume_Å3_per_atom": 32.85, "magnetic_order": "none", "formation_energy_with_spin_orbit_eV_per_atom": -1.454, "band_gap_with_spin_orbit_eV": 0.73, "least_direct_gap_with_spin_orbit_eV": 0.73, "dimensions_of_bonding": 3, "is_polar": false, "nearest_neighbours_Å": {"Ge–Cl": 2.33, "Ge–I": 2.71, "Cs–Cl": 3.69}, "neighbours": {"Cs": "8 Cl at 3.69 Å and 4 I at 3.96 Å [distorted CsCl₈I₄ cuboctahedron]", "Ge": "4 Cl at 2.33 Å and 2 I at 2.71 Å [GeCl₄I₂ octahedron]", "I": "1 Ge at 2.71 Å and 4 Cs at 3.96 Å", "Cl": "1 Ge at 2.33 Å and 4 Cs at 3.69 Å"}, "lowest_mixture_of_other_formulas": [{"formula": "Cs2GeCl6", "space_group": "Fm-3m", "share_of_atoms": 0.667, "formation_energy_eV_per_atom": -1.744, "structure_is_from": "the Materials Project"}, {"formula": "GeI4", "space_group": "Pa-3", "share_of_atoms": 0.185, "formation_energy_eV_per_atom": -0.298, "structure_is_from": "the Materials Project"}, {"formula": "CsI", "space_group": "Pm-3m", "share_of_atoms": 0.148, "formation_energy_eV_per_atom": -1.802, "structure_is_from": "the Materials Project"}], "energy_above_that_mixture_meV_per_atom": 29}, "notes_on_the_results": {"notes": ["No moments survive from a start with parallel spins.", "The band gap is direct, at Γ.", "At its size, the gap in r²SCAN+rVV10 is typically 20 to 40% too narrow, by our tests, and can be under half the real one."], "on_the_method": {"known_error": "On compounds with a large volume per atom in our tests, it missed measured formation enthalpies by 0.06 eV per atom and volumes by 1.7% on average. Its competing phases and elements may have used any of our builds. Put on one zero, their energies agreed within 0.13 meV per atom in nine of ten, but about one magnetic run in fifty ended in another state."}}, "run_times": {"relaxation_and_ground_state": ["The learned potential PET-MAD, first guess at the structure, which DFT may not use (9 atoms): 12 s on 4 vCPUs (Intel Xeon).", "r²SCAN+rVV10 single point, 3 runs (9 atoms): from 5 s (5×5×5 k-mesh) to 13 s (3×3×3 k-mesh, spin-polarised) on 4 vCPUs, summing to 24 s.", "r²SCAN+rVV10 relaxation, 2 runs (9 atoms): 13 s (75 k-points, 2 steps) and 15 s (3×3×3 k-mesh, 5 steps) on 4 vCPUs (Intel Xeon).", "r²SCAN+rVV10 single point with band energies (9 atoms, 72 k-points, bands at 56 k-points): 8 s on 16 vCPUs (Intel Xeon).", "r²SCAN+rVV10 single point with band energies (9 atoms, 72 k-points, bands at 3 k-points): 5 s on 4 vCPUs (AMD EPYC).", "r²SCAN+rVV10+SOC single point with band energies, 2 runs (9 atoms, 75 k-points): 11 s (bands at 7 k-points) and 17 s (with a search for the band edges over many further k-points) on 16 vCPUs (Intel Xeon).", "Together these used 14 vCPU-minutes."]}}